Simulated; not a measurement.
{"formula": "Rb2HgSnTe4", "space_group": "I-42m", "property": "Bader charges", "method": {"name": "r²SCAN+rVV10, with Bader's analysis of the density", "program": "our DFT code", "known_error": "In our tests on over 100 crystals, our DFT code's and VASP's mean charges of an element differed by 0.01 e in the median, and by about 0.3 e at most, in perchlorates, where our DFT code's match a calculation with all the electrons."}, "notes": ["A Bader charge is not an oxidation state: in a salt it's usually smaller, and in an alloy it also counts how the atoms share the space.", "Our own script averages the atoms' charges, and gives any maximum of the density on a bond between two like atoms of a non-metal or metalloid to those atoms.", "The values leave out spin–orbit coupling.", "The remaining notes are on the crystal's structure and ground state.", "Without spin–orbit coupling, a narrow gap in r²SCAN+rVV10 of a compound of Sb, Te, Hg or Tl can be too wide as well as too narrow.", "With spin–orbit coupling a gap in r²SCAN+rVV10 is usually too narrow, so it needn't be nearer the real one than the gap without."], "values": {"mean_charges_e": {"Rb": 0.78, "Hg": 0.18, "Sn": 0.82, "Te": -0.64}, "mean_basin_volumes_Å3": {"Rb": 27.3, "Hg": 27.9, "Sn": 24.4, "Te": 44.9}}, "structure": {"cell": {"a": 8.789, "c": 7.418}, "sites": [["Rb", "4c", 0, 0.5, 0], ["Hg", "2a", 0, 0, 0], ["Sn", "2b", 0, 0, 0.5], ["Te", "8i", 0.1726, 0.1726, 0.2615]], "relaxed_in": "r²SCAN+rVV10", "starting_structure": "a measured one from the Crystallography Open Database"}, "ground_state": {"method": "r²SCAN+rVV10", "program": "our DFT code", "energy_above_hull_meV_per_atom": 0, "magnetic_order": "none"}, "run_times": {"this_property": ["Our DFT code, r²SCAN+rVV10 single point with Bader charges (8 atoms, 5×5×5 k-mesh): 18 s on 4 vCPUs (AMD EPYC)."]}}